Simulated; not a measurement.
{"film": "amorphous In–Ga–Zn oxide (In:Ga:Zn = 3:1:1)", "defect": "one added H", "series": "Added H atoms in amorphous In–Ga–Zn oxide (In:Ga:Zn = 3:1:1), from site to site", "method": "Plane-wave PAW DFT in our DFT code, at the one k-point (¼, ¼, ¼) and at the film's own fixed lattice. r²SCAN found the structures, with the middle of a smooth cutoff at 330 eV in the searches and then at 540 eV. HSE06, DD-PBE0 and HISS are single points at those structures, at 510 eV. DD-PBE0 has 1/ε∞ = 0.26 of exact exchange, by the film's calculated ε∞, and HISS is a double range-separated hybrid. An even number of electrons was relaxed without spin, and then tested for a lower magnetic state in r²SCAN, but in the hybrids only at saddles with a narrow gap. \"HSE06, relaxed\" is no single point, but has each structure converged again in HSE06. At each charge DFT relaxed starting structures about the site, and for a full shell that stayed there a learned potential proposed more. The lowest form at the site was taken, which needn't be the lowest in the cell. Where hops were searched, it then settled, step by step, into any lower minimum that it reaches with its electrons kept, either over less than 0.2 eV or, if that minimum is no hop away, by a way no higher than its lowest hop. Values are for the settled form unless they say otherwise. H was searched throughout one sphere, of radius 3.5 Å about an O, so its forms lie at different places. At +1 it's a hydroxyl. At −1 it was searched as H⁻ on metal, and separately as a hydroxyl beside two electrons that metals trap within 4.2 Å of the H, and a level takes the lower of those in each method unless it says otherwise. That second search mostly began by drawing two metals together as the O between them made way. It had no learned potential, hops or settling, so how fast its form arises is unknown, and charge 0 wasn't started from it. A hop moves an O or H by over 1.5 Å to another site, or changes what an H is bonded to. It keeps any trapped electrons at every minimum and saddle on its way, and in r²SCAN has a barrier back of at least 0.15 eV. Its barrier is r²SCAN's highest saddle over the start, with no zero-point energy or correction for images. Where it has several, those within 0.1 eV of that one were tested too, and some lower ones, as where its prefactor is large. Its rate adds the waiting time over any of them that lengthens the wait by a quarter or more in some method. An untested one may still be the slowest. A rate is along that one way, and counts no time in any minimum but the start. A hop's end may fall further. A single hop may be undone, so these aren't the activation energies of diffusion. Climbing-image nudged elastic bands (NEBs) ran towards the likeliest neighbouring minima. A saddle was sought at each hump, and any that converged was relaxed down both sides, until saddles, or NEBs with no hump, joined the two ends, or a few rounds had run. The lowest hops found are given, with each sort of end in turn. Rates are from harmonic transition-state theory with quantum modes and no thermal expansion, times Skodje and Truhlar's tunnelling factor for a parabolic barrier. A prefactor is one saddle's rate divided by exp(−barrier/kT), so it includes the zero-point energy, which the barrier leaves out. Every method's rate has r²SCAN's prefactor, in which any other mode within 15 cm⁻¹ of zero counts as 15. The modes are the whole cell's, at the lower cutoff. Structures and charges are r²SCAN's. In, Ga and Zn count as bonded to O within 2.65, 2.35 and 2.5 Å, and to H within 2.45, 2.2 and 2.25. A bond to O is broken or made if it passes that by 0.15 Å on both sides. Coordinates are in Å from the O, the vacant site, the H or the middle of two H.", "film's_making": "The film is modelled by 8 cubic, periodic and stoichiometric cells of 168 atoms, with no surface and no hydrogen of their own. A learned potential cooled each from a melt, at 10 K/ps from 1,900 to 700 K, at no pressure. r²SCAN relaxed the cells to zero pressure, though a cube keeps a shear stress of about 1 GPa, and aged them: it put a vacancy (neutral, and +2) or a proton at each O, or a hydride beside each metal atom, relaxed, undid that and relaxed again, and kept any form that was over 0.04 eV lower with no O–O or metal–metal bond. A wider search can still find lower ones. A sputtered or ALD film isn't made so, and its structure may differ.", "known_errors": "At 34 sites r²SCAN's search was repeated with twice the effort and another seed. Of their 50 lowest barriers, 37 stayed within 0.05 eV. The rest moved by a median of 24%, and three several-fold, mostly as the defect began in another form. At the full cutoff and with opposite finite differences, 12 hops' r²SCAN prefactors moved by 0.08 of a decade (root mean square; 20%), but the harmonic approximation itself wasn't tested. Converged again in cells eight times as large, in r²SCAN at the lower cutoff, 61 barriers moved by 0.10 eV (root mean square; 12% of their mean), and most where the defect rearranges the film widely. Nine more had saddles whose filled level lay over r²SCAN's conduction edge or within 0.3 eV of it, and at least four of those ionised. Even with their electrons kept at the defect, the nine fell by 25% on average (17% in HSE06 at those structures), and two by over 75%. At the same structures, 31 r²SCAN barriers differed in VASP by 0.05 eV (root mean square; 6%). Against the RPA at the same structures, 36 barriers of defects with H were on average 12% lower in r²SCAN, and 7 to 8% in HSE06 and DD-PBE0, while HISS's scattered by 12%. For 24 of bare vacancies, the root mean square difference was 5% in HSE06 and DD-PBE0, 10% in r²SCAN and 14% in HISS. ", "lab_check": "We found no measurement of single hops in a film, or of H⁻'s, so only H⁺'s long-range diffusion was tested. For H⁺ in crystalline In₂O₃, HSE06's diffusivity at 450 °C was 6 times the measured one, within our bar of 30 times, but its activation energy was 44% (0.21 eV) too high, which misses our bar of 25%. In amorphous InGaZnO₄, HSE06's diffusivity (a geometric mean of eight cells) was off from four measured ones by a factor of 12 (from the logarithms' root mean square), within the bar of 30, being about 12 times too low at 100 °C and 19 times too high at 400. Its activation energy was 54% (0.44 eV) over the slope through those four, which misses the bar of 25%, and the other methods' were 46 to 68% over. The search was widened after the first comparison, in which HSE06 had a factor of 14 and 61%. The four are from one study, by way of a later paper's figure, of films rich in H whose ratio we took to be 1:1:1, and don't lie on one line: deuterium's slope up to 200 °C is 0.89 eV, and H's from 300 °C is 1.29. In crystalline ZnO, where we set no bar as measured slopes disagree, HSE06's diffusivity at 300 °C was about 85 times two measured ones, which traps may lower. Models of films' anneals and transistors' drift that were built on like calculations have missed their tests against measurements.", "cell": {"atoms": "In42 Ga14 Zn14 O98", "side_Å": 13.01, "film's_density_g/cm³": 6.27}, "site": "cell 1, site 124, an O that was chosen at random, apart from its cell's others", "charges": [{"charge": "+1", "start": {"hydrogen_is": "a hydroxyl", "hydrogen": [{"nearest_O_Å": 0.977, "next_O_Å": 2.07, "between_those_O_Å": 2.98, "nearest_O's_metals": "Zn at 2.11 Å (4 O), In at 2.26 Å (6 O), In at 2.28 Å (5 O)", "Bader_charge_e": 0.6}]}, "search": "12 relaxations at neighbouring places, 35 NEBs and 47 saddles", "hops": [{"hop": "the proton moves to another O", "saddles_on_the_way": 1, "H_moves_Å": [1.31], "film's_change": {"furthest_move": "O by 0.50 Å", "bonds_broken": "1 In–O", "bonds_made": "1 In–O"}, "saddle": {"its_unstable_mode_moves_most": "H", "hydrogen": [{"nearest_O_Å": 1.189, "next_O_Å": 1.33, "between_those_O_Å": 2.51, "nearest_O's_metals": "In at 2.12 Å (5 O), In at 2.17 Å (5 O), In at 2.62 Å (6 O)", "Bader_charge_e": 0.62}], "atoms_within_3.5_Å_of_the_moving_H_xyz": "H 0.00 0.00 0.00; O 0.38 -0.86 -0.73; O -0.64 0.77 0.88; O 2.22 0.19 1.14; In -1.32 -1.00 -1.98; In 0.96 1.33 2.31; In -2.65 -0.11 1.13; In 2.01 -1.83 1.08; O -2.94 0.20 -1.25; In 1.90 -1.39 -2.18; Zn -1.54 2.63 1.24; In 2.94 1.54 -0.23; O 0.75 -1.92 2.83", "imaginary_wavenumber_cm⁻¹": 1053}, "end": {"hydrogen_is": "a hydroxyl", "hydrogen": [{"nearest_O_Å": 0.99, "next_O_Å": 1.74, "between_those_O_Å": 2.58, "nearest_O's_metals": "In at 2.09 Å (5 O), In at 2.10 Å (5 O)", "Bader_charge_e": 0.64}]}, "end_over_the_start_eV": {"r²SCAN": 0.2, "HSE06": 0.17, "DD-PBE0": 0.18, "HISS": 0.17, "HSE06, relaxed": 0.16}, "barrier_eV": {"r²SCAN": 0.54, "HSE06": 0.62, "DD-PBE0": 0.64, "HISS": 0.77, "HSE06, relaxed": 0.6}, "barrier's_range_across_methods": {"eV": 0.23, "percent_of_their_mean": 36}, "zero-point_change_eV": -0.15, "rates": {"100 °C": {"prefactor_THz": 1300.0, "log10_of_the_rate_per_second": {"r²SCAN": 7.8, "HSE06": 6.8, "DD-PBE0": 6.5, "HISS": 4.7, "HSE06, relaxed": 7.0}, "range_in_decades": 3.1, "H's_rate_over_D's": 5.6}, "250 °C": {"prefactor_THz": 280.0, "log10_of_the_rate_per_second": {"r²SCAN": 9.2, "HSE06": 8.5, "DD-PBE0": 8.3, "HISS": 7.0, "HSE06, relaxed": 8.6}, "range_in_decades": 2.2, "H's_rate_over_D's": 3.3}, "400 °C": {"prefactor_THz": 130.0, "log10_of_the_rate_per_second": {"r²SCAN": 10.1, "HSE06": 9.5, "DD-PBE0": 9.4, "HISS": 8.3, "HSE06, relaxed": 9.6}, "range_in_decades": 1.7, "H's_rate_over_D's": 2.5}}}, {"hop": "the proton moves to another O", "saddles_on_the_way": 1, "H_moves_Å": [2.27], "film's_change": {"furthest_move": "O by 0.83 Å", "move_over_0.5_Å": "1 O", "bonds_broken": "1 In–O and 1 Zn–O", "bonds_made": "1 In–O"}, "saddle": {"its_unstable_mode_moves_most": "H", "hydrogen": [{"nearest_O_Å": 1.172, "next_O_Å": 1.32, "between_those_O_Å": 2.43, "nearest_O's_metals": "Zn at 2.05 Å (4 O), In at 2.15 Å (5 O), In at 2.34 Å (6 O)", "Bader_charge_e": 0.6}], "atoms_within_3.5_Å_of_the_moving_H_xyz": "H 0.00 0.00 0.00; O 0.12 1.15 -0.16; O -0.67 -1.14 0.01; In -2.08 0.37 -0.35; O 1.58 -1.58 1.47; In 1.83 1.70 1.00; O 1.46 -0.89 -2.20; In -0.23 -2.75 1.31; In 2.64 -1.49 -0.46; O -0.61 0.72 2.92; Zn -0.78 2.98 0.07; O 3.10 0.50 -0.15; In -0.37 -0.77 -3.15; O -2.12 0.48 -2.59; O -3.03 0.06 1.60", "imaginary_wavenumber_cm⁻¹": 1004}, "end": {"hydrogen_is": "a hydroxyl", "hydrogen": [{"nearest_O_Å": 0.97, "next_O_Å": 2.02, "between_those_O_Å": 2.7, "nearest_O's_metals": "In at 2.18 Å (6 O), In at 2.20 Å (6 O)", "Bader_charge_e": 0.57}]}, "end_over_the_start_eV": {"r²SCAN": 0.03, "HSE06": 0.07, "DD-PBE0": 0.08, "HISS": 0.1, "HSE06, relaxed": 0.07}, "barrier_eV": {"r²SCAN": 0.97, "HSE06": 1.03, "DD-PBE0": 1.05, "HISS": 1.14, "HSE06, relaxed": 1.03}, "barrier's_range_across_methods": {"eV": 0.17, "percent_of_their_mean": 17}, "zero-point_change_eV": -0.14, "rates": {"100 °C": {"prefactor_THz": 2100.0, "log10_of_the_rate_per_second": {"r²SCAN": 2.2, "HSE06": 1.3, "DD-PBE0": 1.2, "HISS": -0.1, "HSE06, relaxed": 1.4}, "range_in_decades": 2.3, "H's_rate_over_D's": 5.2}, "250 °C": {"prefactor_THz": 500.0, "log10_of_the_rate_per_second": {"r²SCAN": 5.3, "HSE06": 4.7, "DD-PBE0": 4.6, "HISS": 3.7, "HSE06, relaxed": 4.8}, "range_in_decades": 1.7, "H's_rate_over_D's": 3.1}, "400 °C": {"prefactor_THz": 250.0, "log10_of_the_rate_per_second": {"r²SCAN": 7.1, "HSE06": 6.7, "DD-PBE0": 6.6, "HISS": 5.8, "HSE06, relaxed": 6.7}, "range_in_decades": 1.3, "H's_rate_over_D's": 2.4}}}, {"hop": "the proton moves to another O", "saddles_on_the_way": 1, "H_moves_Å": [2.32], "film's_change": {"furthest_move": "O by 0.44 Å", "bonds_made": "1 In–O"}, "saddle": {"its_unstable_mode_moves_most": "O", "hydrogen": [{"nearest_O_Å": 1.155, "next_O_Å": 1.36, "between_those_O_Å": 2.51, "nearest_O's_metals": "In at 2.23 Å (6 O), In at 2.24 Å (6 O), In at 2.42 Å (6 O)", "Bader_charge_e": 0.6}], "moving_O's_metals": "In at 2.10 Å (6 O), In at 2.14 Å (5 O)", "atoms_within_3.5_Å_of_the_moving_O_xyz": "O 0.00 0.00 0.00; H 0.52 -1.15 0.52; In -2.00 -0.52 -0.39; In 1.71 1.00 0.81; O 1.11 -2.02 0.99; Zn -1.01 2.33 0.01; O 0.31 2.58 1.39; O 3.00 -0.17 -0.35; O -2.69 1.54 -0.25; O -0.77 0.00 3.03; O 1.34 -1.56 -2.42; O -1.76 -2.64 0.21; In 2.53 -2.14 -0.73; O 2.03 0.44 2.76; O -2.14 -0.23 -2.75", "imaginary_wavenumber_cm⁻¹": 720}, "end": {"hydrogen_is": "a hydroxyl", "hydrogen": [{"nearest_O_Å": 0.982, "next_O_Å": 2.16, "between_those_O_Å": 3.1, "nearest_O's_metals": "In at 2.26 Å (6 O), In at 2.26 Å (6 O), In at 2.49 Å (6 O)", "Bader_charge_e": 0.59}]}, "end_over_the_start_eV": {"r²SCAN": 0.82, "HSE06": 0.84, "DD-PBE0": 0.84, "HISS": 0.86, "HSE06, relaxed": 0.84}, "barrier_eV": {"r²SCAN": 1.16, "HSE06": 1.17, "DD-PBE0": 1.17, "HISS": 1.2, "HSE06, relaxed": 1.16}, "barrier's_range_across_methods": {"eV": 0.04, "percent_of_their_mean": 3}, "zero-point_change_eV": -0.11, "rates": {"100 °C": {"prefactor_THz": 430.0, "log10_of_the_rate_per_second": {"r²SCAN": -1.1, "HSE06": -1.1, "DD-PBE0": -1.2, "HISS": -1.5, "HSE06, relaxed": -1.0}, "range_in_decades": 0.5, "H's_rate_over_D's": 3.8}, "250 °C": {"prefactor_THz": 150.0, "log10_of_the_rate_per_second": {"r²SCAN": 3.0, "HSE06": 2.9, "DD-PBE0": 2.9, "HISS": 2.6, "HSE06, relaxed": 3.0}, "range_in_decades": 0.3, "H's_rate_over_D's": 2.6}, "400 °C": {"prefactor_THz": 85.0, "log10_of_the_rate_per_second": {"r²SCAN": 5.2, "HSE06": 5.2, "DD-PBE0": 5.1, "HISS": 5.0, "HSE06, relaxed": 5.2}, "range_in_decades": 0.3, "H's_rate_over_D's": 2.1}}}]}, {"charge": "−1", "start": {"hydrogen_is": "H on metal", "hydrogen": [{"nearest_O_Å": 2.465, "its_metals": "In at 1.86 Å (5 O), In at 2.12 Å (5 O)", "Bader_charge_e": -0.44}]}, "search": "22 relaxations at neighbouring places, 14 NEBs and 18 saddles", "ionising": "It can give electrons to the conduction band, as it becomes a hydroxyl. In r²SCAN the lowest such way found has its top 0.73 eV over the start. That is only an upper bound, and has no rate, since the band lies well over its true edge at this k-point.", "hops": [{"hop": "H moves among the metals", "saddles_on_the_way": 2, "H_moves_Å": [2.83], "film's_change": {"furthest_move": "Zn by 0.80 Å", "move_over_0.5_Å": "2 Zn and 2 O", "bonds_broken": "2 Zn–O", "bonds_made": "1 Zn–O"}, "saddle": {"its_unstable_mode_moves_most": "H", "hydrogen": [{"nearest_O_Å": 2.619, "its_metals": "In at 2.08 Å (4 O), Zn at 2.10 Å (3 O)", "Bader_charge_e": -0.46}], "atoms_within_3.5_Å_of_the_moving_H_xyz": "H 0.00 0.00 0.00; In 1.89 -0.72 0.50; Zn -1.34 1.59 -0.33; O 2.28 1.26 0.24; Zn 1.50 1.68 -1.49; O -1.40 -1.24 2.23; O -0.08 2.83 -1.16; O 0.18 -3.22 0.20; O -2.09 2.08 1.36; O 1.22 0.38 -3.00; O -1.66 -1.65 -2.35; O -2.51 1.20 -1.85; Zn -2.22 0.54 2.46; O 1.77 -1.83 2.26; O 2.67 -1.87 -1.08; In 0.32 -0.76 3.39", "imaginary_wavenumber_cm⁻¹": 197}, "end": {"hydrogen_is": "H on metal", "hydrogen": [{"nearest_O_Å": 2.545, "its_metals": "Zn at 1.62 Å (3 O), Zn at 2.00 Å (4 O)", "Bader_charge_e": -0.42}]}, "end_over_the_start_eV": {"r²SCAN": 0.22, "HSE06": 0.27, "DD-PBE0": 0.28, "HISS": 0.28, "HSE06, relaxed": 0.26}, "barrier_eV": {"r²SCAN": 0.69, "HSE06": 0.78, "DD-PBE0": 0.79, "HISS": 0.89, "HSE06, relaxed": 0.76}, "barrier's_range_across_methods": {"eV": 0.2, "percent_of_their_mean": 26}, "zero-point_change_eV": -0.08, "rates": {"100 °C": {"prefactor_THz": 110.0, "log10_of_the_rate_per_second": {"r²SCAN": 4.7, "HSE06": 3.6, "DD-PBE0": 3.3, "HISS": 2.0, "HSE06, relaxed": 3.7}, "range_in_decades": 2.8, "H's_rate_over_D's": 1.7}, "250 °C": {"prefactor_THz": 70.0, "log10_of_the_rate_per_second": {"r²SCAN": 7.2, "HSE06": 6.4, "DD-PBE0": 6.2, "HISS": 5.2, "HSE06, relaxed": 6.5}, "range_in_decades": 2.0, "H's_rate_over_D's": 1.4}, "400 °C": {"prefactor_THz": 57.0, "log10_of_the_rate_per_second": {"r²SCAN": 8.6, "HSE06": 7.9, "DD-PBE0": 7.8, "HISS": 7.1, "HSE06, relaxed": 8.0}, "range_in_decades": 1.5, "H's_rate_over_D's": 1.3}}}, {"hop": "H moves among the metals", "saddles_on_the_way": 1, "H_moves_Å": [3.02], "film's_change": {"furthest_move": "O by 0.92 Å", "move_over_0.5_Å": "2 O and 1 Zn", "bonds_broken": "1 In–O and 1 Zn–O", "bonds_made": "1 Zn–O"}, "saddle": {"its_unstable_mode_moves_most": "Zn", "hydrogen": [{"nearest_O_Å": 2.166, "its_metals": "In at 1.80 Å (5 O), In at 1.86 Å (5 O)", "Bader_charge_e": -0.39}], "moving_O's_metals": "In at 2.03 Å (5 O), In at 2.15 Å (6 O), In at 2.18 Å (5 O)", "atoms_within_3.5_Å_of_the_moving_O_xyz": "O 0.00 0.00 0.00; In 1.42 0.05 -1.45; In 1.22 -0.22 1.76; H -1.86 0.64 0.90; In -1.87 0.61 -0.95; Zn -1.41 -2.06 0.38; O -0.24 -2.61 -0.95; O 2.77 -0.59 0.15; O 1.42 1.79 1.97; O -1.44 -0.75 -2.61; O -2.96 -1.26 -0.39; O 2.58 1.89 -1.16", "imaginary_wavenumber_cm⁻¹": 63}, "end": {"hydrogen_is": "H on metal", "hydrogen": [{"nearest_O_Å": 2.25, "its_metals": "In at 1.83 Å (5 O), In at 1.92 Å (5 O)", "Bader_charge_e": -0.42}]}, "end_over_the_start_eV": {"r²SCAN": 0.66, "HSE06": 0.59, "DD-PBE0": 0.59, "HISS": 0.54, "HSE06, relaxed": 0.58}, "barrier_eV": {"r²SCAN": 0.86, "HSE06": 0.76, "DD-PBE0": 0.76, "HISS": 0.68, "HSE06, relaxed": 0.76}, "barrier's_range_across_methods": {"eV": 0.18, "percent_of_their_mean": 24}, "zero-point_change_eV": 0.07, "rates": {"100 °C": {"prefactor_THz": 0.27, "log10_of_the_rate_per_second": {"r²SCAN": -0.2, "HSE06": 1.1, "DD-PBE0": 1.2, "HISS": 2.2, "HSE06, relaxed": 1.1}, "range_in_decades": 2.4, "H's_rate_over_D's": 0.8}, "250 °C": {"prefactor_THz": 0.43, "log10_of_the_rate_per_second": {"r²SCAN": 3.3, "HSE06": 4.3, "DD-PBE0": 4.3, "HISS": 5.1, "HSE06, relaxed": 4.3}, "range_in_decades": 1.7, "H's_rate_over_D's": 0.9}, "400 °C": {"prefactor_THz": 0.53, "log10_of_the_rate_per_second": {"r²SCAN": 5.3, "HSE06": 6.0, "DD-PBE0": 6.0, "HISS": 6.6, "HSE06, relaxed": 6.0}, "range_in_decades": 1.4, "H's_rate_over_D's": 0.9}}}]}], "note_on_the_runs": "A run of rough relaxations has up to four, with the time of all and the steps of the longest.", "run_times": ["rough r²SCAN relaxations of a search, in our DFT code, 9 runs (169 atoms): 191 to 495 s each on 8 vCPUs (AMD EPYC).", "rough r²SCAN bands, with their saddles and descents, in our DFT code, 49 runs (169 atoms): 123 to 2,134 s each on 8 vCPUs (AMD EPYC, Intel Xeon).", "r²SCAN saddle search and single point, in our DFT code, 6 runs (169 atoms): 275 to 419 s each on 8 vCPUs (AMD EPYC).", "single points in HSE06, DD-PBE0, HISS, with the search for lower states, in our DFT code, 10 runs (169 atoms): 37 to 62 s each on one H200.", "HSE06 saddle search and single point, in our DFT code, 5 runs (169 atoms): 28 to 47 s each on one H200.", "r²SCAN relaxation and single point, in our DFT code, 5 runs (169 atoms): 244 to 292 s each on 8 vCPUs (AMD EPYC).", "HSE06 relaxation and single point, in our DFT code, 5 runs (169 atoms): 23 to 30 s each on one H200.", "the whole cell's rough r²SCAN force constants, by finite differences, in our DFT code, 7 runs (169 atoms): 151 to 218 s each on one H200."]}